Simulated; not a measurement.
{"formula": "LaCu2Ga2", "space_group": "I4/mmm", "property": "relaxed structure and formation energy", "method": {"name": "r²SCAN", "program": "dft", "known_error": "On alloys and other crystals with few anions or none in our tests, it missed measured formation enthalpies by 0.05 eV per atom and volumes by 1.5% on average. Its competing phases and elements may have used any of our builds. Put on one zero, their energies agreed within 0.13 meV per atom in nine of ten, but about one magnetic run in fifty ended in another state."}, "notes": ["A learned potential took the relaxation's first steps, and DFT finished it. No distortion of lower symmetry was looked for, except any that an order of spins or orbitals brings, so the crystal may be unstable against one.", "The hull is built from a list of measured and predicted phases of these elements, in the same method. Most of those were relaxed by a learned potential and then loosely by DFT, which in a few left the potential's cell as it was.", "In our tests the cohesive energies of 22 transition metals missed by 0.4 eV per atom on average, and a compound carries its elements' errors in proportion.", "The states at the Fermi level are averaged over about 0.1 eV.", "The formation energy is relative to double hcp La, fcc Cu and α-Ga."], "values": {"formation_energy_eV_per_atom": -0.477, "energy_above_hull_meV_per_atom": 15, "cohesive_energy_eV_per_atom": 3.96, "band_gap_eV": 0.0, "states_at_fermi_level_per_eV_per_atom": 0.55, "unenhanced_sommerfeld_coefficient_mJ_per_K2_per_mol_of_atoms": 1.29, "density_g_per_cm3": 7.32, "volume_Å3_per_atom": 18.4, "magnetic_order": "none", "dimensions_of_bonding": 3, "is_polar": false, "nearest_neighbours_Å": {"Cu–Ga": 2.47, "La–Cu": 3.27}, "neighbours": {"La": "8 Cu at 3.27 Å and 8 Ga at 3.32 Å", "Cu": "4 Ga at 2.47 Å, 4 Cu at 3.07 Å and 4 La at 3.27 Å", "Ga": "4 Cu at 2.47 Å, 1 Ga at 2.54 Å and 4 La at 3.32 Å"}, "lowest_mixture_of_other_formulas": [{"formula": "LaGa2", "space_group": "P6/mmm", "share_of_atoms": 0.6, "formation_energy_eV_per_atom": -0.819, "structure_is_from": "the Materials Project"}, {"formula": "Cu", "share_of_atoms": 0.4}], "energy_above_that_mixture_meV_per_atom": 15}, "structure": {"cell": {"a": 4.34, "c": 9.771}, "sites": [["La", "2a", 0, 0, 0], ["Cu", "4d", 0, 0.5, 0.25], ["Ga", "4e", 0, 0, 0.3703]], "relaxed_in": "r²SCAN", "before_relaxation": {"source": "a calculated one from the Alexandria database", "space_group": "I4/mmm", "cell": {"a": 4.365, "c": 9.855}, "sites": [["La", "2a", 0, 0, 0], ["Cu", "4d", 0, 0.5, 0.25], ["Ga", "4e", 0, 0, 0.3716]]}}, "notes_on_the_results": {"notes": ["Another structure of this formula, one from Alexandria in space group P4/nmm, lies 1 meV per atom below the crystal, which counts as a tie, and has nearly the same volume.", "No lower state came from starting with parallel or opposed spins."]}, "run_times": {"relaxation_and_ground_state": ["The learned potential PET-MAD, first guess at the structure, which DFT may not use (5 atoms): 8 s on 4 vCPUs (AMD EPYC).", "r²SCAN single point, 11 runs: from 5 s (5 atoms, 400 k-points, light settings) to 26 s (10 atoms, 216 k-points, spin-polarised, light settings) on 4 vCPUs (AMD EPYC), summing to 2.0 min.", "r²SCAN single point (10 atoms, 256 k-points, spin-polarised, light settings): 14 s on 16 vCPUs (AMD EPYC).", "r²SCAN relaxation, 2 runs (5 atoms): 13 s (400 k-points, 6 steps) and 23 s (972 k-points, 5 steps) on 4 vCPUs (AMD EPYC).", "r²SCAN single point with band energies (5 atoms, 512 k-points, bands at 210 k-points): 17 s on 4 vCPUs (AMD EPYC).", "Together these used 16 vCPU-minutes."]}}